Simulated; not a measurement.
{"material": "amorphous SiO₂/largely crystalline HfO₂ with an oxide layer of Tm, at 10.9×10¹⁴ cations/cm²", "family": "thinner and thicker dipole layers between amorphous silica and largely crystalline hafnia", "design": {"dopant": "Tm", "codopant": null, "share": 50, "cations": 12}, "added_cations_1e14_per_cm2": {"Tm": 10.88}, "method": "Learned potentials made this structure. NEP89 quenched the two films, and PET-MAD relaxed them, and then, with every mass set to 25 u, melted the middle of the stack at 5000 K, held it at 3200 K for 4.5 ps, cooled it to 1400 K in 9 ps and then to 100 K, and relaxed it. r²SCAN in our DFT code at 500 eV (PAW, Γ point, dipole correction) then relaxed it for up to 12 steps, towards 0.12 eV/Å. Atoms tagged 0 stayed where the potentials put them, and those tagged 2 moved as one body. The undoped stacks' and crystalline oxides' values were calculated beforehand in our DFT code, with the same PAW files. A threshold shift is the vacuum step of a blank, which is the same stack with a layer of HfO₂, less this stack's. The learned potential is poor for open 4f shells, so it melted Lu in place of Tm, and only the DFT relaxation tells the two apart. There Tm is trivalent, with its 4f electrons held in the core, so their levels are left out of the gap. The blank's layer has as many cations as this one. What HSE06 adds to the blank is taken from a blank with eight. No cell was tested for whether bonds still join the silica to the hafnia.", "check_against_measurements": "At this dose the method failed its check. With La, Al and Y, mean shifts from the blank were 0.37 V off, where predicting no shift gives 0.29, though the three came out in the measured order. From the stack with no layer, which wasn't the check's zero, they were 0.20 V off. The measured values were interpolated or scaled from other doses, and the other elements and quantities are unchecked at this one. No measured shift was compared for Tm.", "limits": "There is no silicon channel, gate metal or fixed charge, and the layer was put at the interface by hand. The potentials have no explicit long-range electrostatics. PET-MAD's energies favour large dipoles more than r²SCAN's do, so it probably exaggerates differences between layers. The slab's free faces can set its gap. The melt's height is fixed by an assumed volume for each oxide, which the added thickness mostly repeats.", "note": "This is one small glass. Its step scatters from glass to glass by 0.6 to 1.2 V, depending on the layer, so only the mean of many is a prediction. A state's shares are as our DFT code divides it among the atoms, and another division would give other shares.", "caution": "Some of these results are doubtful; see the notes after them.", "zero_of_the_shifts": "The blank only adds HfO₂ to HfO₂, which should shift nothing, yet its vacuum step lies 0.41 ± 0.05 V from that of the stack with no layer, for an unknown cause. So the zero of these shifts is unsure by about that much, and those from the blank were mostly more negative than the measured ones. This layer's mean shift is negative from the blank and positive from the stack with no layer, so the calculation doesn't show which way it moves a threshold.", "threshold_shift_of_all_cells_V": {"mean": -0.392, "standard_error": 0.08, "cells": 128, "mean_from_the_stack_with_no_layer": 0.018}, "r2SCAN": {"vacuum_step_hafnia_less_silica_eV": -1.257, "slab_gap_eV": 4.565, "highest_filled_state_shares": {"Si": 0.0, "O": 0.95, "Hf": 0.05, "Tm": 0.0}, "lowest_empty_state_shares": {"Si": 0.04, "O": 0.54, "Hf": 0.27, "Tm": 0.16}, "threshold_shift_V": -0.858, "largest_force_left_eV_per_angstrom": 0.644, "dopants": {"Tm": {"effective_coordination_number": 5.0, "oxygen_bond_angstrom": 2.195, "share_of_its_oxygens_on_Si": 0.4, "share_of_its_oxygens_on_Hf": 0.51}}, "Si_O_Si_bridges": 41, "oxygens_on_one_Si": 14, "O_O_bonds": 0}, "structure_from_the_learned_potentials": {"cell_angstrom": [10.5, 10.5, 30.0], "elements": "Si O Si O Si O Si Si O O O Si O Si O O O Si O O O O Si O Si O O O O Si O O O O O O Si Si Si Si Si O O O O O Si O O O O O O O O O Si O O O Si Si O O O Si O Si O O Si Si O O Hf Hf O O Hf O Hf O O O O Hf Hf O Hf O Hf O O Hf O O O O O Hf O Hf O O O O Hf O O O O Hf O O Hf O O Hf Hf O O Hf O Hf Hf O Hf O O O Hf O O O Hf O O O O O O Hf Hf O O O Tm Tm O O O Tm O O O O O Tm Tm Tm O Tm O Tm O O Tm Tm O O O O Tm Tm", "tags": "010100001111110111111101100110010010111010000111100000100001010011010010121221122121122112221112211121211111221211112211122212121221221222121222111111111111111111111111111111", "positions_angstrom": [[3.743, 9.258, 7.1], [5.088, 3.775, 10.735], [0.996, 9.025, 6.258], [3.492, 1.7, 10.661], [5.669, 6.847, 7.266], [3.729, 0.395, 7.313], [1.188, 6.043, 5.939], [9.689, 3.949, 5.707], [8.787, 9.483, 12.562], [2.242, 7.801, 13.028], [7.296, 3.48, 12.228], [8.731, 0.964, 9.192], [1.319, 7.943, 10.403], [1.457, 4.367, 10.702], [6.398, 7.084, 8.691], [7.989, 6.128, 13.912], [5.781, 5.639, 12.536], [6.37, 5.651, 14.067], [0.193, 4.691, 9.775], [8.342, 10.1, 9.989], [5.437, 6.609, 14.976], [1.137, 0.833, 11.905], [3.985, 4.706, 6.06], [6.323, 9.237, 11.825], [2.501, 0.484, 11.061], [5.349, 4.508, 5.134], [6.988, 3.467, 6.968], [9.475, 1.838, 10.387], [0.346, 10.39, 15.142], [10.188, 5.199, 8.373], [9.614, 4.097, 7.335], [2.472, 0.531, 16.548], [8.946, 6.193, 8.658], [3.477, 3.138, 6.299], [1.908, 5.667, 11.56], [4.702, 2.614, 8.38], [6.353, 4.479, 11.441], [9.64, 6.323, 13.86], [4.025, 2.979, 9.838], [4.295, 1.884, 6.996], [10.436, 1.914, 11.705], [2.595, 9.152, 5.951], [4.532, 5.652, 7.31], [8.241, 4.316, 5.002], [0.747, 9.041, 7.869], [2.68, 3.908, 9.742], [1.302, 7.156, 11.854], [8.076, 7.66, 10.676], [10.195, 7.071, 15.196], [8.18, 1.117, 5.964], [0.695, 7.567, 5.592], [9.844, 1.242, 7.973], [0.072, 10.287, 5.77], [0.232, 5.026, 5.121], [1.845, 10.433, 9.69], [2.716, 5.594, 5.535], [6.854, 4.629, 5.817], [5.634, 1.477, 6.184], [7.288, 1.22, 8.375], [0.822, 3.29, 11.723], [9.772, 1.103, 6.322], [7.849, 9.163, 11.279], [5.046, 8.304, 6.763], [3.22, 8.6, 8.493], [7.204, 5.221, 10.304], [7.669, 6.572, 9.573], [6.85, 6.189, 6.326], [1.749, 8.928, 9.15], [0.929, 5.877, 7.55], [10.278, 2.436, 5.524], [0.96, 0.966, 16.217], [7.044, 1.832, 6.878], [4.126, 9.374, 14.691], [3.094, 3.059, 22.985], [5.482, 1.313, 19.491], [1.845, 6.551, 24.572], [5.948, 4.806, 24.995], [9.343, 6.491, 19.325], [5.432, 8.275, 19.49], [0.699, 4.802, 24.998], [1.846, 3.054, 24.571], [4.287, 1.345, 21.262], [8.343, 3.053, 22.986], [9.506, 1.404, 21.356], [6.665, 6.576, 19.325], [9.757, 8.302, 23.467], [7.095, 3.054, 24.572], [5.135, 8.171, 17.396], [2.85, 10.026, 20.862], [0.701, 8.302, 24.992], [4.508, 8.306, 23.467], [5.622, 10.055, 23.182], [4.288, 4.802, 21.268], [5.531, 4.838, 19.589], [4.176, 3.035, 19.273], [0.7, 1.304, 24.994], [8.342, 6.557, 22.985], [1.601, 2.828, 19.026], [4.112, 6.523, 19.193], [4.337, 6.385, 16.711], [3.142, 4.807, 24.944], [8.059, 6.542, 20.869], [0.371, 6.55, 23.182], [6.974, 4.757, 21.05], [4.245, 8.255, 21.224], [1.808, 4.752, 21.04], [8.002, 10.073, 20.948], [9.457, 8.263, 21.295], [0.373, 3.054, 23.181], [3.092, 10.053, 22.984], [3.366, 9.934, 11.857], [9.758, 4.802, 23.468], [1.743, 1.324, 21.145], [9.485, 2.946, 19.25], [0.303, 1.259, 19.717], [1.405, 10.03, 19.365], [8.392, 1.307, 24.943], [1.844, 10.052, 24.569], [0.221, 8.314, 19.643], [9.385, 10.191, 19.549], [4.26, 10.09, 19.356], [9.758, 1.304, 23.468], [5.95, 1.304, 24.997], [7.094, 6.555, 24.57], [8.138, 3.072, 20.825], [3.142, 8.304, 24.942], [2.812, 6.58, 20.832], [3.142, 1.306, 24.937], [6.914, 8.395, 20.974], [8.389, 4.805, 24.94], [4.508, 4.805, 23.468], [6.943, 1.299, 20.955], [8.393, 8.304, 24.944], [8.342, 10.056, 22.986], [2.884, 3.041, 20.875], [5.622, 3.054, 23.183], [3.093, 6.554, 22.985], [5.951, 8.307, 24.994], [6.741, 3.05, 19.106], [0.369, 10.053, 23.182], [9.457, 4.762, 21.314], [4.51, 1.304, 23.466], [7.096, 10.054, 24.573], [5.621, 6.556, 23.18], [5.155, 1.555, 17.257], [0.271, 5.04, 17.303], [9.703, 3.14, 17.079], [4.581, 8.631, 12.741], [2.533, 7.079, 16.001], [10.197, 4.79, 14.12], [1.046, 2.595, 15.946], [3.094, 2.627, 17.346], [7.384, 9.949, 15.76], [9.815, 8.45, 17.701], [1.411, 6.705, 19.33], [9.518, 1.828, 13.05], [1.723, 8.328, 21.185], [9.172, 6.476, 17.142], [8.596, 10.091, 17.539], [2.075, 8.838, 14.917], [3.208, 4.506, 16.342], [5.316, 10.004, 16.345], [10.301, 6.94, 12.509], [0.314, 4.844, 19.581], [6.79, 10.095, 18.88], [5.442, 4.914, 17.528], [6.544, 3.324, 16.704], [8.463, 3.483, 13.918], [8.338, 2.15, 15.656], [10.352, 0.985, 17.48], [8.197, 4.617, 16.896], [6.452, 4.175, 14.726], [1.407, 5.257, 15.576], [8.865, 0.122, 14.23]]}, "structure_after_r2SCAN": {"cell_angstrom": [10.5, 10.5, 30.0], "elements": "Si O Si O Si O Si Si O O O Si O Si O O O Si O O O O Si O Si O O O O Si O O O O O O Si Si Si Si Si O O O O O Si O O O O O O O O O Si O O O Si Si O O O Si O Si O O Si Si O O Hf Hf O O Hf O Hf O O O O Hf Hf O Hf O Hf O O Hf O O O O O Hf O Hf O O O O Hf O O O O Hf O O Hf O O Hf Hf O O Hf O Hf Hf O Hf O O O Hf O O O Hf O O O O O O Hf Hf O O O Tm Tm O O O Tm O O O O O Tm Tm Tm O Tm O Tm O O Tm Tm O O O O Tm Tm", "tags": "010100001111110111111101100110010010111010000111100000100001010011010010121221122121122112221112211121211111221211112211122212121221221222121222111111111111111111111111111111", "positions_angstrom": [[3.743, 9.258, 7.1], [5.008, 3.74, 10.746], [0.996, 9.025, 6.258], [3.555, 1.598, 10.72], [5.669, 6.847, 7.266], [3.729, 0.395, 7.313], [1.188, 6.043, 5.939], [9.689, 3.949, 5.707], [9.039, 9.385, 12.27], [2.19, 7.66, 13.069], [7.293, 3.526, 12.147], [8.737, 0.932, 9.141], [1.441, 7.901, 10.358], [1.471, 4.321, 10.661], [6.398, 7.084, 8.691], [8.053, 6.306, 13.461], [5.779, 5.737, 12.286], [6.466, 5.93, 13.769], [0.196, 4.7, 9.774], [8.486, 9.963, 9.752], [5.636, 7.15, 14.46], [1.102, 0.833, 11.887], [3.985, 4.706, 6.06], [6.49, 9.42, 11.598], [2.506, 0.435, 11.126], [5.349, 4.508, 5.134], [6.988, 3.467, 6.968], [9.42, 1.796, 10.369], [0.853, 11.024, 14.837], [10.188, 5.199, 8.373], [9.614, 4.097, 7.335], [3.092, 1.092, 15.951], [8.946, 6.193, 8.658], [3.477, 3.138, 6.299], [2.041, 5.602, 11.465], [4.702, 2.614, 8.38], [6.32, 4.464, 11.327], [9.66, 6.57, 13.62], [4.006, 2.895, 9.843], [4.295, 1.884, 6.996], [10.406, 1.92, 11.654], [2.595, 9.152, 5.951], [4.532, 5.652, 7.31], [8.241, 4.316, 5.002], [0.747, 9.041, 7.869], [2.613, 3.73, 9.687], [1.397, 7.078, 11.768], [8.022, 7.565, 10.661], [10.063, 7.736, 14.691], [8.18, 1.117, 5.964], [0.695, 7.567, 5.592], [9.844, 1.242, 7.973], [0.072, 10.287, 5.77], [0.232, 5.026, 5.121], [1.899, 10.388, 9.738], [2.716, 5.594, 5.535], [6.854, 4.629, 5.817], [5.634, 1.477, 6.184], [7.288, 1.22, 8.375], [0.775, 3.295, 11.707], [9.772, 1.103, 6.322], [7.988, 9.128, 11.076], [5.046, 8.304, 6.763], [3.22, 8.6, 8.493], [7.157, 5.097, 10.116], [7.648, 6.503, 9.533], [6.85, 6.189, 6.326], [1.762, 8.912, 9.134], [0.929, 5.877, 7.55], [10.278, 2.436, 5.524], [1.569, 1.639, 15.817], [7.044, 1.832, 6.878], [4.756, 9.911, 14.305], [3.608, 3.964, 22.514], [5.933, 2.176, 19.12], [2.359, 7.456, 24.1], [6.462, 5.71, 24.524], [9.848, 7.417, 18.908], [5.954, 9.179, 19.053], [1.212, 5.707, 24.526], [2.36, 3.958, 24.1], [4.77, 2.229, 20.826], [8.857, 3.958, 22.514], [10.02, 2.328, 20.886], [7.18, 7.461, 18.823], [10.271, 9.206, 22.996], [7.609, 3.959, 24.1], [5.628, 8.984, 16.987], [3.311, 10.904, 20.398], [1.215, 9.207, 24.52], [5.022, 9.21, 22.996], [6.136, 10.96, 22.71], [4.78, 5.717, 20.831], [6.002, 5.737, 19.18], [4.647, 3.939, 18.86], [1.214, 2.209, 24.523], [8.856, 7.461, 22.513], [2.079, 3.767, 18.528], [4.572, 7.376, 18.716], [4.658, 7.241, 16.462], [3.655, 5.712, 24.472], [8.554, 7.44, 20.423], [0.885, 7.455, 22.71], [7.475, 5.677, 20.608], [4.742, 9.129, 20.755], [2.298, 5.672, 20.561], [8.503, 10.956, 20.489], [9.959, 9.196, 20.813], [0.887, 3.959, 22.71], [3.606, 10.958, 22.512], [3.251, 9.906, 12.132], [10.272, 5.706, 22.997], [2.243, 2.235, 20.661], [9.956, 3.839, 18.724], [0.803, 2.177, 19.235], [1.891, 10.925, 18.9], [8.906, 2.212, 24.472], [2.358, 10.957, 24.097], [0.663, 9.236, 19.098], [9.861, 11.134, 19.078], [4.727, 10.95, 18.902], [10.272, 2.209, 22.996], [6.464, 2.208, 24.525], [7.608, 7.459, 24.099], [8.654, 3.97, 20.366], [3.656, 9.209, 24.47], [3.274, 7.505, 20.373], [3.656, 2.21, 24.465], [7.412, 9.265, 20.535], [8.903, 5.71, 24.468], [5.022, 5.71, 22.997], [7.448, 2.18, 20.537], [8.907, 9.209, 24.472], [8.856, 10.96, 22.515], [3.353, 3.962, 20.425], [6.136, 3.959, 22.712], [3.607, 7.459, 22.513], [6.465, 9.211, 24.523], [7.185, 3.937, 18.783], [0.883, 10.958, 22.71], [9.964, 5.649, 20.839], [5.024, 2.209, 22.994], [7.61, 10.959, 24.101], [6.135, 7.461, 22.709], [5.57, 2.385, 16.937], [0.64, 6.055, 16.847], [10.331, 4.048, 16.511], [4.981, 8.643, 12.671], [2.939, 8.113, 15.681], [10.279, 5.133, 14.175], [1.739, 3.248, 15.497], [3.59, 3.594, 16.883], [7.758, 10.528, 15.428], [10.156, 9.392, 17.217], [1.91, 7.65, 18.841], [9.489, 1.842, 12.995], [2.199, 9.231, 20.733], [9.373, 7.353, 16.802], [9.008, 11.205, 17.095], [2.624, 9.751, 14.324], [3.464, 5.523, 16.026], [5.643, 10.828, 15.982], [10.336, 6.845, 12.166], [0.808, 5.766, 19.072], [7.248, 10.978, 18.497], [5.817, 5.723, 17.105], [7.062, 4.05, 16.581], [8.584, 3.677, 13.738], [8.703, 2.748, 15.763], [10.997, 1.827, 17.076], [8.621, 5.414, 16.493], [6.578, 4.532, 14.551], [1.8, 6.401, 15.099], [9.344, -0.089, 13.968]]}, "notes_on_the_results": {"known_limit": "Where our DFT code holds a lanthanide's 4f shell in the core, it uses pslibrary's PAW files with an added f projector. That projector was set by agreement with VASP, so a repeat in VASP isn't wholly independent. "}, "run_times": ["melt and quench of 2 cells with the learned potential PET-MAD, 64 runs (174 atoms): 3,238 to 5,021 s each on 4 vCPUs (AMD EPYC).", "r²SCAN relaxation in our DFT code, 128 runs (174 atoms): 156 to 1,093 s each on 16 vCPUs (AMD EPYC, Intel Xeon).", "HSE06 single point in our DFT code, 4 runs (174 atoms): 609 to 1,750 s each on 16 vCPUs (AMD EPYC, Intel Xeon)."]}